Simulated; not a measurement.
{"formula": "TiGa6", "space_group": "P6_3/mmc", "property": "plasma frequency and Fermi velocity", "method": {"name": "r²SCAN", "program": "The DFT code and BoltzTraP2 26.3.1", "known_error": "In our tests on 28 metals, its plasma frequencies missed the measured ones by 13% in the median and were mostly too high, most of all in the magnets Fe and FeSn, at 1.7 and 2.6 times the measured."}, "notes": ["BoltzTraP2 interpolated the bands from 488 irreducible k-points. The sums over the Fermi surface are at 300 K, without spin–orbit coupling. The plasma frequency is Drude's, unscreened. All electrons are taken to have one mean free path λ, which isn't calculated. Correlations that make electrons heavier are left out."], "values": {"plasma_frequency_eV": 5.06, "rms_fermi_velocity_1e5_m_per_s": 6.57, "resistivity_times_mean_free_path_1e-16_ohm_m2": 14.1, "lowest_plasma_frequency_eV": 3.86, "highest_plasma_frequency_eV": 5.56, "resistivity_times_mean_free_path_along_best_axis_1e-16_ohm_m2": 11.8, "resistivity_times_mean_free_path_along_worst_axis_1e-16_ohm_m2": 23.6}, "structure": {"cell": {"a": 5.547, "c": 8.906}, "sites": [["Ti", "2c", "1/3", "2/3", 0.25], ["Ga", "6g", 0.5, 0, 0], ["Ga", "6h", 0.8427, 0.6854, 0.25]], "relaxed_in": "r²SCAN", "starting_structure": "a calculated one, made by putting other elements into a structure from the Materials Project or the Crystallography Open Database and relaxing it with the learned potential PET-OMat"}, "ground_state": {"method": "r²SCAN", "program": "dft", "energy_above_hull_meV_per_atom": 0, "magnetic_order": "none"}, "notes_on_the_results": {"notes": ["The plasma frequency is 5.56 eV in the ab plane and 3.86 along c, with a root mean square of 5.06. On their own k-mesh, these sums have 0.38 states per eV and atom at the Fermi level.", "The resistivity times λ is 11.8 × 10⁻¹⁶ Ω m² in the ab plane and 23.6 along c, with a harmonic mean of 14.1."]}, "run_times": {"this_property": ["r²SCAN single point with band energies, 7 runs (14 atoms, 245 k-points): from 8 s (bands at 48 k-points) to 26 s (bands at 320 k-points) on 16 vCPUs (AMD EPYC), summing to 2.2 min.", "BoltzTraP2, band interpolation and Boltzmann transport, 4 runs (14 atoms, 8 bands): from 9 s (488 irreducible k-points) to 11 s (198 irreducible k-points) on 4 vCPUs (AMD EPYC), summing to 41 s.", "Together these used 37 vCPU-minutes."]}}